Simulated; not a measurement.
{"formula": "C4H6CuO5", "space_group": "Pmn2_1", "property": "piezoelectric response", "method": {"name": "r²SCAN+rVV10, from the Berry phases and stresses of strained cells, the Born charges and the vibrations at Γ, at 0 K, with those charges from Berry phases, and with the electronic permittivity in HSE06, in its magnetic order", "program": "dft", "known_error": "In our tests of r²SCAN on three crystals like wurtzite, d₃₃ was 2 to 20% from the measured one, and a soft crystal's coefficients, or those whose electrons' and atoms' parts largely cancel, can be much further off; none of those tests was on a magnet."}, "notes": ["Perturbation theory here doesn't take r²SCAN with spin, so the electronic permittivity, on which k² and g rest in part, is HSE06's. In our tests HSE06's electronic permittivity was 5% below the measured one in MnO, and 7 to 25% below PBEsol+U's in four oxides. The H nuclei's zero-point motion is left out, and can change the response greatly where a hydrogen bond is short or a group of atoms turns easily.", "The coefficients are the independent ones of one domain, in Voigt's notation, with x along a and y in the plane of a and b. e is for a held strain, and d for a free crystal. Both change sign in the inverted crystal.", "The remaining notes are on the crystal's structure and ground state.", "r²SCAN binds monovalent Cu in oxides too weakly against divalent Cu and the metal, by about 0.1 eV for each Cu atom in our test against measurement. So it makes Cu₂O unstable against CuO and Cu, though the real one is stable.", "Without a U, the gap in r²SCAN+rVV10 of a compound with moments on an open d shell can be several times too narrow.", "r²SCAN+rVV10 can choose the wrong magnetic order, or give one to a crystal that really has none."], "caution": "The crystal's structure or ground state is in some doubt; see the notes after the results.", "structure": {"cell": {"a": 7.031, "b": 6.029, "c": 6.579}, "sites": [["Cu", "2a", 0, 0.0851, 0], ["H", "2a", 0, 0.4732, 0.5446], ["H", "2a", 0, 0.5861, 0.0872], ["H", "4b", 0.1103, 0.8575, 0.7054], ["H", "4b", 0.1264, 0.3275, 0.3547], ["C", "2a", 0, 0.427, 0.3843], ["C", "2a", 0, 0.631, 0.2492], ["C", "4b", 0.1769, 0.7748, 0.275], ["O", "2a", 0, 0.8006, 0.7784], ["O", "4b", 0.1958, 0.9478, 0.1667], ["O", "4b", 0.2005, 0.2842, 0.9028]], "relaxed_in": "r²SCAN+rVV10", "starting_structure": "a measured one from the Crystallography Open Database"}, "values": {"largest_longitudinal_e_C_per_m2": 0.24, "largest_longitudinal_d_pC_per_N": 5.8, "largest_shear_d_pC_per_N": 10.1, "size_of_hydrostatic_d_pC_per_N": 3.3, "largest_longitudinal_g_mV_m_per_N": 155, "largest_thickness_coupling_k2_percent": 2.8, "largest_shear_thickness_coupling_k2_percent": 4.6, "largest_clamped_film_e31f_C_per_m2": 0.11, "largest_harvesting_figure_GPa": 0.34, "e_C_per_m2": {"e15": 0.16, "e24": 0.04, "e31": 0.23, "e32": 0.0, "e33": 0.12}, "d_pC_per_N": {"d15": 10.1, "d24": 2.6, "d31": 2.2, "d32": -3.1, "d33": 4.1}, "elastic_constants_GPa": {"C11": 79.0, "C12": 14.7, "C13": 24.1, "C22": 26.2, "C23": 12.1, "C33": 24.7, "C44": 14.7, "C55": 16.2, "C66": 10.9}}, "ground_state": {"method": "r²SCAN+rVV10", "program": "dft", "energy_above_hull_meV_per_atom": 114, "magnetic_order": "ferromagnetic", "kind_of_order_is_decided_in_this_method": false}, "notes_on_the_results": {"notes": ["The longitudinal e is largest in size along (x, y, z) = (0.76, 0.00, 0.65), at +0.24 C/m². Of that, −0.10 comes from the electrons with the atoms held, and +0.34 from the atoms' shifts.", "A plate's most nearly longitudinal thickness vibration has a coupling k² of up to 2.8%, with the plate's normal along (x, y, z) = (0.61, 0.00, 0.79). Along it, the static permittivity with the cell held is 4.1, and the stiffness against stretching is 47 GPa. A shear thickness vibration's k² is up to 4.6%, with the normal along a. Its motion is along (x, y, z) = (0.00, 0.00, 1.00), with an e of 0.16 C/m² in size and a stiffness at zero field of 16.2 GPa. The static permittivity along that normal is 3.8.", "In a film that its substrate holds in the plane, the transverse coefficient e₃₁,f, which is the charge on its faces for a stretch in the plane, is up to 0.11 C/m² in size, with the film's normal along c. With that normal, e₃₁,f is +0.11 C/m² for a stretch along (x, y, z) = (1.00, 0.00, 0.00), against −0.06 for one across that. Of the +0.11, 0.00 comes from the electrons with the atoms held, and +0.11 from the atoms' shifts, to which the vibration at 145 cm⁻¹ (58% O and 24% Cu, by kinetic energy) gives +0.11. The harvesting figure e₃₁,f²/ε is up to 0.34 GPa, with the normal along c, where the film's relative permittivity is 4.4.", "In size, the largest longitudinal d is 5.8 pC/N, along (x, y, z) = (0.71, 0.00, 0.71). The largest voltage coefficient g of a plate with electrodes on its faces, which is d over the free crystal's permittivity, both along its normal, is 155 mV m/N, along (x, y, z) = (0.73, 0.00, 0.69). The largest shear coefficient of any cut is 10.1 pC/N in size, with the field along a, and the shear in a plane that contains the field. The hydrostatic coefficient, which is the polarisation that an equal pressure on all sides gives, is 3.3 pC/N in size. For a field along the polar axis, in whichever sense gives the larger result, the least of the three principal strain coefficients is −3.1 pC/N.", "A comparison in PBEsol, with a U of 7 eV on Cu, without dispersion forces, on the crystal relaxed again, gave no result. With the atoms free, the lowest eigenvalue of the elastic constants, which counts a shear's constant twice, is −0.2 GPa. That rests on the vibration at 104 cm⁻¹, a small error in which would change it greatly, so the calculation can't tell whether the crystal is mechanically stable. That relaxation, and any run in PBEsol with phonons or Berry phases, count in this record's times, but not in its values.", "The remaining notes are on the crystal's structure and ground state.", "Its volume ends 5% smaller than in the measured structure from which it began. The calculation leaves out thermal and zero-point expansion.", "The magnetic order is undecided, since the lowest states are too close to rank with confidence."]}, "run_times": {"this_property": ["r²SCAN+rVV10 finite-difference Γ-point phonons with their ground state (32 atoms, 54 k-points, spin-polarised): 13 min on 16 vCPUs (Intel Xeon).", "r²SCAN+rVV10 single point with Berry-phase polarisation, 62 runs (32 atoms, spin-polarised): from 14 s (100 k-points) to 73 s (150 k-points) on 16 vCPUs, summing to 27 min.", "HSE06 single point (32 atoms, 3×3×3 k-mesh, spin-polarised): 34 s on 16 vCPUs (AMD EPYC).", "HSE06 DFPT permittivity and Born charges with their ground state (32 atoms, 3×3×3 k-mesh, further k-points of its own for the field's response, spin-polarised): 2.1 min on 32 vCPUs (AMD EPYC).", "PBEsol+U single point, 2 runs (32 atoms, 36 k-points, spin-polarised): 10 to 22 s each on 4 vCPUs (AMD EPYC).", "PBEsol+U search for the lowest filling of the orbitals (32 atoms, 12 k-points, spin-polarised, light settings): 21 s on 4 vCPUs (Intel Xeon).", "PBEsol+U relaxation, 3 runs (32 atoms, spin-polarised): from 12 s (36 k-points, 2 steps) to 39 s (36 k-points, 16 steps) on 16 vCPUs, summing to 75 s.", "PBEsol+U single point with band energies, 2 runs (32 atoms, 108 k-points, spin-polarised): 36 s (bands at 51 k-points) and 40 s (bands at 68 k-points) on 16 vCPUs.", "PBEsol+U DFPT Γ-point phonons, permittivity and Born charges with their ground state (32 atoms, 54 k-points, further k-points of its own for the field's response, spin-polarised): 2.5 min on 16 vCPUs (AMD EPYC).", "PBEsol+U single point with Berry-phase polarisation (32 atoms, 4×4×4 k-mesh, spin-polarised): 42 s on 4 vCPUs (Intel Xeon).", "PBEsol+U single point with Berry-phase polarisation, 6 runs (32 atoms, 4×4×4 k-mesh, spin-polarised): 16 to 19 s each on 16 vCPUs (AMD EPYC), summing to 1.7 min.", "Together these used 14 vCPU-hours."]}}